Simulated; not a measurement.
{"formula": "KNiAl2(PO4)3·2H2O", "space_group": "C2/c", "property": "relaxed structure and formation energy", "method": {"name": "r²SCAN+U (U = 2.4 eV on Ni)", "program": "dft", "known_error": "On oxides and halides with a U in our tests, it missed measured formation enthalpies by 0.03 eV per atom and volumes by 1% on average. Its competing phases and elements may have used one too. Put on one zero, their energies agreed within 0.13 meV per atom in nine of ten, but about one magnetic run in fifty ended in another state."}, "notes": ["The hull is built from a list of measured and predicted phases of these elements, in the same method. Most of those were relaxed by a learned potential and then loosely by DFT, which in a few left the potential's cell as it was.", "The energies of the metals with a U, and of O₂, F₂ and Cl₂, each have a shift that is fitted to measured formation enthalpies.", "A label such as H1 counts that element's sites, in the structure's order.", "Our list of phases has no other structure of this formula, so none was compared.", "In our tests on oxides of divalent Mn or Ni, the gap in r²SCAN with a U was mostly too narrow, by up to 1.8 eV.", "r²SCAN+U can choose the wrong magnetic order, or give one to a crystal that really has none."], "caution": "Some of these results are doubtful; see the notes after them.", "values": {"formation_energy_eV_per_atom": -2.33, "energy_above_hull_meV_per_atom": 0, "band_gap_eV": 4.73, "gap_is_direct": false, "least_direct_gap_eV": 4.81, "density_g_per_cm3": 2.88, "volume_Å3_per_atom": 10.91, "magnetic_order": "ferromagnetic", "kind_of_order_is_decided_in_this_method": false, "net_moment_μB_per_formula_unit": 2.0, "dimensions_of_bonding": 3, "is_polar": false, "nearest_neighbours_Å": {"H–O": 0.98, "P–O": 1.52, "Al–O": 1.77, "Ni–O": 2.0, "K–O": 2.8}, "neighbours": {"K": "10 O at 2.80 to 3.46 Å [2 more O at 3.61 Å]", "Ni": "6 O (2 at 2.00, 2 at 2.10 and 2 at 2.15 Å) [NiO₆ octahedron, angles 67 to 101°]", "Al": "5 O at 1.77 to 1.92 Å [AlO₅ trigonal bipyramid]", "H1 and H2": "1 O at 0.98 Å, facing 1 O at 1.78 to 1.98 Å (O–H···O 170°)", "P1 and P2": "4 O at 1.52 to 1.55 Å", "O1 and O6": "1 P at 1.53 to 1.54 Å, 1 Al at 1.80 to 1.88 Å (P–O–Al 128 to 139°) and 1 K at 3.04 to 3.34 Å", "O2": "1 P at 1.54 Å, 1 Al at 1.92 Å and 1 Ni at 2.15 Å", "O3": "1 P at 1.52 Å, 1 Ni at 2.00 Å (P–O–Ni 126°) and 1 K at 2.80 Å", "O4": "2 H at 0.98 Å (108° apart), 1 Ni at 2.10 Å and 1 K at 3.06 Å", "O5": "1 P at 1.55 Å and 1 Al at 1.79 Å (P–O–Al 131°)", "O7": "1 P at 1.54 Å, 1 Al at 1.77 Å (P–O–Al 143°) and 1 K at 3.46 Å"}, "shortest_distances_of_other_pairs_Å": {"K–Ni": 3.61, "Ni–Al": 3.69, "K–P": 3.69}, "lowest_mixture_of_other_formulas": [{"formula": "KAlP2O7", "space_group": "P2_1/c", "share_of_atoms": 0.293, "formation_energy_eV_per_atom": -2.812, "structure_is_from": "the Materials Project"}, {"formula": "KAl2(PO4)2(OH)·2H2O", "space_group": "P2_12_12_1", "share_of_atoms": 0.28, "formation_energy_eV_per_atom": -2.291}, {"formula": "Ni3(HPO4)2(OH)2", "space_group": "P2_1/c", "share_of_atoms": 0.253, "formation_energy_eV_per_atom": -1.734, "structure_is_by_analogy": true}, {"formula": "Al2(PO4)(OH)3", "space_group": "C2/m", "share_of_atoms": 0.173, "formation_energy_eV_per_atom": -2.429, "structure_is_from": "the Materials Project"}], "energy_above_that_mixture_meV_per_atom": -4}, "measured": ["Measured on KNi(H2O)2Al2(PO4)3 (monoclinic): density 2.865 g/cm³ (single crystal, calculated from X-ray cell)."], "structure": {"cell": {"a": 13.067, "b": 10.074, "c": 8.709, "beta": 107.88}, "sites": [["K", "4e", 0, 0.1361, 0.25], ["Ni", "4e", 0, 0.7777, 0.25], ["Al", "8f", 0.1712, 0.4234, 0.5724], ["H", "8f", 0.1461, 0.2773, 0.0471], ["H", "8f", 0.1498, 0.127, 0.9985], ["P", "4e", 0, 0.5027, 0.25], ["P", "8f", 0.2086, 0.1247, 0.6751], ["O", "8f", 0.0621, 0.4121, 0.3876], ["O", "8f", 0.0727, 0.3996, 0.6946], ["O", "8f", 0.0963, 0.0957, 0.6822], ["O", "8f", 0.1026, 0.2038, 0.9878], ["O", "8f", 0.2052, 0.4171, 0.1655], ["O", "8f", 0.2257, 0.0462, 0.5332], ["O", "8f", 0.2323, 0.2723, 0.6574]], "relaxed_in": "r²SCAN+U (U = 2.4 eV on Ni)", "before_relaxation": {"source": "a calculated one from the Materials Project", "space_group": "C2/c", "cell": {"a": 13.187, "b": 10.208, "c": 8.774, "beta": 107.97}, "sites": [["K", "4e", 0, 0.1348, 0.25], ["Ni", "4e", 0, 0.7739, 0.25], ["Al", "8f", 0.1722, 0.4228, 0.5732], ["H", "8f", 0.1494, 0.2778, 0.0414], ["H", "8f", 0.1509, 0.1305, 0.9797], ["P", "4e", 0, 0.5019, 0.25], ["P", "8f", 0.2068, 0.1251, 0.6736], ["O", "8f", 0.0633, 0.4123, 0.3871], ["O", "8f", 0.0721, 0.4011, 0.6932], ["O", "8f", 0.0944, 0.0976, 0.6793], ["O", "8f", 0.1043, 0.205, 0.9835], ["O", "8f", 0.2078, 0.4182, 0.1662], ["O", "8f", 0.2239, 0.0487, 0.5307], ["O", "8f", 0.2316, 0.272, 0.6589]]}}, "notes_on_the_results": {"notes": ["DFT reaches this structure both by itself and after a learned potential has taken the relaxation's first steps. No distortion of lower symmetry was looked for, except any that an order of spins or orbitals brings, so the crystal may be unstable against one.", "The lowest orders that were compared lie within 1 meV per magnetic atom of each other, so in this method the crystal would order only below about 10 K, if at all, unless other pairs of spins couple more strongly.", "Through its 6 O, Ni shares an edge with 1 P, and corners with 2 Al and 2 P. Through its 5 O, Al shares corners with 1 Ni and 5 P. Through its 4 O, P1 shares an edge with 1 Ni, and corners with 4 Al. Through its 4 O, P2 shares corners with 1 Ni and 3 Al. That count leaves out K.", "The formation energy is relative to bcc K, Ni's fitted energy, fcc Al, H₂ molecules, black P (measured enthalpies usually start from red P or else from white P, which lies higher) and O₂'s fitted energy.", "The relaxed crystal is itself among the listed phases, one from the Materials Project, and the Materials Project or the COD lists a sample in its space group.", "The magnetic order is undecided, since the lowest states are too close to rank with confidence.", "Occupations of the d shells' natural orbitals, out of 1 for each spin, with U = 2.4 eV on Ni: Ni, majority 1.00 × 5 and minority 1.00 × 3, 0.12, 0.11.", "The band gap runs from the top of the valence bands at Γ in the majority spin to the bottom of the conduction bands at the zone-boundary point k = (0.5, 0.5, −0.5) in the other. The least direct gap within one spin lies at the zone-boundary point k = (0.5, 0.5, 0). Here k is in the reciprocal axes of the conventional cell."]}, "run_times": {"relaxation_and_ground_state": ["The learned potential PET-OMat, first guess at the structure, which DFT may not use (50 atoms): 12 s on 4 vCPUs (Intel Xeon).", "r²SCAN+U single point, 18 runs: from 9 s (50 atoms, 18 k-points, light settings) to 81 s (50 atoms, 84 k-points, spin-polarised) on 16 vCPUs, summing to 7.7 min.", "r²SCAN+U relaxation, 2 runs (50 atoms, spin-polarised): 21 s (12 k-points, 6 steps) and 40 s (18 k-points, 7 steps) on 16 vCPUs (AMD EPYC).", "r²SCAN+U single point with band energies, 2 runs (50 atoms, 84 k-points, spin-polarised): 67 s (bands at 61 k-points) and 92 s (bands at 68 k-points) on 16 vCPUs (AMD EPYC).", "Together these used 3.0 vCPU-hours."]}}